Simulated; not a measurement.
{"formula": "Er5Si3", "space_group": "P6_3/mcm", "property": "Bader charges", "method": {"name": "r²SCAN, with Bader's analysis of the density", "program": "our DFT code", "known_error": "In our tests on ten compounds of lanthanides with 4f in the core, our DFT code's charge on the lanthanide was 0.03 to 0.08 e higher than VASP's, and no other element's differed by more."}, "notes": ["Sites are numbered by element in the order of the structure's list, and are given only where an element's atoms differ by 0.05 e or more.", "A Bader charge is not an oxidation state: in a salt it's usually smaller, and in an alloy it also counts how the atoms share the space.", "Our own script averages the atoms' charges, and gives any maximum of the density on a bond between two like atoms of a non-metal or metalloid to those atoms.", "Electrons between the atoms, as in an electride, count as an atom's unless the density has a maximum there.", "The remaining notes are on the crystal's structure and ground state.", "Er is calculated as trivalent, with its 4f electrons held in the core, so their moment and levels are left out. Its PAW file is pslibrary's, regenerated with an added f projector that was set by agreement with VASP."], "values": {"mean_charges_e": {"Er": 1.3, "Si": -2.13}, "charges_of_unlike_sites_e": {"Er1": 1.39, "Er2": 1.24}, "mean_basin_volumes_Å3": {"Er": 18.7, "Si": 31.0}, "electrons_outside_the_atoms_per_formula_unit": null}, "structure": {"cell": {"a": 8.33, "c": 6.264}, "sites": [["Er", "4d", "1/3", "2/3", 0], ["Er", "6g", 0.2427, 0, 0.25], ["Si", "6g", 0.6059, 0, 0.25]], "relaxed_in": "r²SCAN", "starting_structure": "a calculated one from the Materials Project"}, "ground_state": {"method": "r²SCAN", "program": "our DFT code", "energy_above_hull_meV_per_atom": 0, "magnetic_order_without_4f_moments": "none"}, "notes_on_the_results": {"notes": ["The density has maxima away from the nuclei, whose electrons belong to no atom.", "Some maxima of the density away from the nuclei are so faint that a small change of the density could remove them, so we give no value for the electrons outside the atoms. Summed over a formula unit's atoms, the charges equal the number of those electrons, so the mean charges share that doubt.", "The remaining notes are on the crystal's structure and ground state.", "In r²SCAN the crystal came out without moments, but a metal with much Er can have a lower state with weak 5d moments, as the element has. Its formation energy, and any height above the hull, would then be slightly too high."]}, "run_times": {"this_property": ["Our DFT code, r²SCAN single point with Bader charges (16 atoms, 288 k-points): 52 s on 4 vCPUs (AMD EPYC)."]}}